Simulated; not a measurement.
{"formula": "Nb2Pd4Pt", "space_group": "C2/m", "property": "Bader charges", "method": {"name": "r²SCAN, with Bader's analysis of the density", "program": "our DFT code", "known_error": "In our tests on over 100 crystals, our DFT code's and VASP's mean charges of an element differed by 0.01 e in the median, and by about 0.3 e at most, in perchlorates, where our DFT code's match a calculation with all the electrons."}, "notes": ["Sites are numbered by element in the order of the structure's list, and are given only where an element's atoms differ by 0.05 e or more.", "A Bader charge is not an oxidation state: in a salt it's usually smaller, and in an alloy it also counts how the atoms share the space.", "Our own script averages the atoms' charges, and gives any maximum of the density on a bond between two like atoms of a non-metal or metalloid to those atoms.", "Electrons between the atoms, as in an electride, count as an atom's unless the density has a maximum there.", "The values leave out spin–orbit coupling."], "structure": {"cell": {"a": 9.003, "b": 3.832, "c": 6.35, "beta": 96.39}, "sites": [["Nb", "4i", 0.4233, 0, 0.2728], ["Pd", "4i", 0.1382, 0, 0.4304], ["Pd", "4i", 0.286, 0, 0.8569], ["Pt", "2a", 0, 0, 0]], "relaxed_in": "r²SCAN", "starting_structure": "a calculated one from the Alexandria database"}, "values": {"mean_charges_e": {"Nb": 1.46, "Pd": -0.52, "Pt": -0.85}, "charges_of_unlike_sites_e": {"Pd1": -0.61, "Pd2": -0.43}, "mean_basin_volumes_Å3": {"Nb": 12.9, "Pd": 16.2, "Pt": 18.2}}, "ground_state": {"method": "r²SCAN", "program": "our DFT code", "energy_above_hull_meV_per_atom": 63, "magnetic_order": "none"}, "run_times": {"this_property": ["Our DFT code, r²SCAN single point with Bader charges (7 atoms, 810 k-points): 39 s on 4 vCPUs (AMD EPYC)."]}}